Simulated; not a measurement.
{"formula": "CaCuZn", "space_group": "Pnma", "property": "relaxed structure and formation energy", "method": {"name": "r²SCAN", "program": "dft", "known_error": "On alloys and other crystals with few anions or none in our tests, it missed measured formation enthalpies by 0.05 eV per atom and volumes by 1.5% on average. Its competing phases and elements may have used any of our builds. Put on one zero, their energies agreed within 0.13 meV per atom in nine of ten, but about one magnetic run in fifty ended in another state."}, "notes": ["A learned potential took the relaxation's first steps, and DFT finished it. No distortion of lower symmetry was looked for, except any that an order of spins or orbitals brings, so the crystal may be unstable against one.", "The hull is built from a list of measured and predicted phases of these elements, in the same method. Most of those were relaxed by a learned potential and then loosely by DFT, which in a few left the potential's cell as it was.", "In our tests the cohesive energies of 22 transition metals missed by 0.4 eV per atom on average, and a compound carries its elements' errors in proportion.", "The states at the Fermi level are averaged over about 0.1 eV.", "The formation energy is relative to fcc Ca, fcc Cu and hcp Zn."], "values": {"formation_energy_eV_per_atom": -0.211, "energy_above_hull_meV_per_atom": 10, "cohesive_energy_eV_per_atom": 2.69, "band_gap_eV": 0.0, "states_at_fermi_level_per_eV_per_atom": 0.54, "unenhanced_sommerfeld_coefficient_mJ_per_K2_per_mol_of_atoms": 1.26, "density_g_per_cm3": 4.83, "volume_Å3_per_atom": 19.37, "magnetic_order": "none", "dimensions_of_bonding": 3, "is_polar": false, "nearest_neighbours_Å": {"Cu–Zn": 2.55, "Ca–Cu": 3.0}, "neighbours": {"Ca": "6 Cu at 3.00 to 3.29 Å, 6 Zn at 3.04 to 3.26 Å and 4 Ca (2 at 3.61 and 2 at 3.69 Å)", "Cu": "4 Zn (2 at 2.55, 1 at 2.58 and 1 at 2.62 Å) and 6 Ca at 3.00 to 3.29 Å", "Zn": "4 Cu (2 at 2.55, 1 at 2.58 and 1 at 2.62 Å) and 6 Ca at 3.04 to 3.26 Å"}, "shortest_distances_of_other_pairs_Å": {"Zn–Zn": 3.61, "Cu–Cu": 3.7}, "lowest_mixture_of_other_formulas": [{"formula": "Ca3Cu4Zn2", "space_group": "C2/m", "share_of_atoms": 0.75, "formation_energy_eV_per_atom": -0.188, "structure_is_from": "OQMD"}, {"formula": "CaZn2", "space_group": "Imma", "share_of_atoms": 0.25, "formation_energy_eV_per_atom": -0.318, "structure_is_from": "the Materials Project"}], "energy_above_that_mixture_meV_per_atom": 10}, "structure": {"cell": {"a": 7.204, "b": 4.413, "c": 7.311}, "sites": [["Ca", "4c", 0.0075, 0.25, 0.1953], ["Cu", "4c", 0.3143, 0.25, 0.9108], ["Zn", "4c", 0.1786, 0.25, 0.5845]], "relaxed_in": "r²SCAN", "before_relaxation": {"source": "a calculated one from the Open Quantum Materials Database", "space_group": "Pnma", "cell": {"a": 7.155, "b": 4.451, "c": 7.452}, "sites": [["Ca", "4c", 0.0078, 0.25, 0.1959], ["Cu", "4c", 0.3074, 0.25, 0.9073], ["Zn", "4c", 0.1782, 0.25, 0.5817]]}}, "notes_on_the_results": {"notes": ["Another structure of this formula, one built by analogy with a form of CaAgZn, in space group C2/m, lies 9 meV per atom above the crystal.", "No lower state came from starting with parallel spins."]}, "run_times": {"relaxation_and_ground_state": ["The learned potential PET-MAD, first guess at the structure, which DFT may not use (12 atoms): 10 s on 4 vCPUs (AMD EPYC).", "r²SCAN single point, 4 runs (12 atoms): from 11 s (144 k-points, light settings) to 25 s (144 k-points, spin-polarised, light settings) on 4 vCPUs (AMD EPYC), summing to 86 s.", "r²SCAN single point (12 atoms, 400 k-points): 8 s on 16 vCPUs (AMD EPYC).", "r²SCAN relaxation, 2 runs (12 atoms): 17 s (160 k-points, 5 steps) and 18 s (400 k-points, 4 steps) on 16 vCPUs.", "r²SCAN single point with band energies (12 atoms, 192 k-points, bands at 190 k-points): 17 s on 16 vCPUs (AMD EPYC).", "Together these used 22 vCPU-minutes."]}}